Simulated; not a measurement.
{"formula": "Gd2O3", "space_group": "Ia-3", "property": "relaxed structure and ground state", "method": {"name": "optB86b-vdW", "program": "VASP 6.6.1", "in_general": "The crystal is relaxed with density functional theory in VASP, a plane-wave PAW code, using optB86b-vdW, a nonlocal van der Waals functional, with spin. DFT starts from a learned potential's guess (PET-MAD or PET-OMat) where that lies near the starting structure, and from the starting structure too where the guess goes far. A few collinear magnetic orders are tried wherever a moment survives, and the relaxation keeps the starting symmetry unless such an order lowers it. All this is at 0 K, for perfectly ordered crystals, without zero-point energy, spin–orbit coupling or a Hubbard U. VASP gives the energies, forces and stresses, and our own optimiser moves the atoms and the cell, with the stress corrected for the finite cutoff."}, "values": {"volume_Å3_per_atom": 15.7, "density_g_per_cm3": 7.67, "formation_energy_eV_per_atom": -3.655, "band_gap_eV": 3.14, "least_direct_gap_eV": 3.2, "magnetic_order": "ferrimagnetic", "net_spin_moment_μB_per_formula_unit": 0.0, "largest_atomic_spin_moment_μB": 6.79}, "structure": {"cell": {"a": 10.79}, "sites": [["Gd", "8a", 0, 0, 0], ["Gd", "24d", 0.2813, 0, 0.25], ["O", "48e", 0.0992, 0.1409, 0.6292]], "relaxed_in": "optB86b-vdW", "starting_structure": "a measured one from the Crystallography Open Database", "before_relaxation": {"space_group": "Ia-3", "cell": {"a": 10.811}, "sites": [["Gd", "8a", 0, 0, 0], ["Gd", "24d", 0.2793, 0, 0.25], ["O", "48e", 0.0986, 0.139, 0.624]]}}, "measured": ["Measured at 293 K: a = 10.811 Å (Delacotte et al., Chemistry of Materials, 2022; COD 4004084). The relaxed volume is 0.6% smaller. In the measured cell, the relaxed fractional coordinates put every atom within 0.06 Å of its measured place."], "notes_on_the_results": {"notes": ["Relaxed Gd₂O₃: space group Ia-3, 40 atoms in the primitive cell, 15.70 Å³ per atom, 7.67 g/cm³", "Neighbours: Gd1 has 6 O at 2.32 Å [GdO₆ octahedron, angles 79 to 101°]. Gd2 has 6 O (2 at 2.29, 2 at 2.30 and 2 at 2.38 Å). O has 4 Gd at 2.29 to 2.38 Å. The shortest Gd–Gd distance is 3.58 Å.", "Formation energy: −3.655 eV per atom, from hcp Gd (space group P6_3/mmc, antiferromagnetic in optB86b-vdW, unlike the real metal) and O₂ molecules.", "Magnetism: ferrimagnetic, with no net moment. Its opposed Gd moments are equal, as in an antiferromagnet, and it counts as ferrimagnetic only because no symmetry relates their sites. Spins are opposed in 2/3 of the Gd1–Gd2 pairs at 3.58 Å and in 2/3 of the Gd2–Gd2 pairs at 3.60 Å. The moments within atomic spheres, whose radii are about 0.4 of each atom's shortest bond and so grow with it, are Gd1 6.79; Gd2 6.79 and −6.79 μB.", "This is the lowest state found from nine collinear starts. On the structure relaxed from parallel spins, rougher runs with fewer k-points give the states these energies in meV per Gd, by the share of pairs that are opposed: 2/3 of Gd1–Gd2 at 3.58 Å and 1/3 of Gd1–Gd1 at 5.39 Å, −10.1; half of Gd1–Gd2 at 3.58 Å and 1/3 of Gd1–Gd1 at 5.39 Å, −9.0; this order (2/3 of Gd1–Gd2 at 3.58 Å and none of Gd1–Gd1 at 5.39 Å), −9.0; all of Gd1–Gd2 at 3.58 Å and none of Gd1–Gd1 at 5.39 Å, −6.5; parallel, 0. With the full k-points, and relaxed only where that promised a gain, this state lies 9.0 meV per Gd below parallel spins. Relaxing this order promised next to no gain, so its structure is the one to which the parallel start relaxed. The list leaves out further states, from −9.0 up.", "Band gap (optB86b-vdW): 3.14 eV, indirect, from H to Γ. Both edges belong to the spin of the positive moments. The least direct gap within one spin is 3.20 eV, at Γ."]}, "run_times": {"this_calculation": ["The learned potential PET-OMat, first guess at the structure, which DFT may not use (40 atoms): 10 s on 4 vCPUs (AMD EPYC).", "VASP, optB86b-vdW single point, 13 runs (spin-polarised): from 4.4 min (40 atoms, 2×2×2 k-mesh, light settings) to 2.2 h (80 atoms, 16 k-points) on 32 vCPUs, summing to 5.0 h.", "The learned potential PET-OMat, finite-difference Hessian to precondition DFT's relaxation (40 atoms): 10 s on 4 vCPUs (Intel Xeon).", "VASP, optB86b-vdW relaxation (40 atoms, 2×2×2 k-mesh, spin-polarised, 3 steps): 18 min on 32 vCPUs (AMD EPYC).", "VASP, optB86b-vdW single point with band energies (40 atoms, 32 k-points, bands at 87 k-points, spin-polarised): 99 min on 32 vCPUs (Intel Xeon).", "Together these used 222 vCPU-hours."]}}